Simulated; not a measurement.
{"formula": "YbCo3P2", "space_group": "Pmmn", "property": "magnetic ground state among collinear orders", "method": {"name": "r²SCAN", "program": "dft", "known_error": "On metals of V to Ni other than oxides and halides in our tests, it told rightly whether a magnet has a net moment or is an antiferromagnet in 82 of 96, made strong magnets' net moments 14% too large on average, and gave moments to 13 of 22 that have no magnetic order. Its competing phases and elements may have used any of our builds. Put on one zero, their energies agreed within 0.13 meV per atom in nine of ten, but about one magnetic run in fifty ended in another state."}, "notes": ["The moments are spins alone, and a site's is that within a sphere whose radius is about 0.4 of its atom's shortest bond.", "A label such as Yb1 counts that element's sites, in the structure's order.", "The values with spin–orbit coupling rest on a further run, with no atom moved and the spins started along c. All the others leave it out.", "The polarisation is averaged over about 0.1 eV.", "Moments that are too large can reverse the polarisation's sign, as they do in iron.", "r²SCAN binds trivalent Yb too weakly, by about 0.6 eV for each Yb atom beyond its usual error, and divalent YbCl₂ by 0.4, in our tests against measurement. It also puts Yb's filled 4f levels too high, which narrows the gap of a compound of divalent Yb or closes it.", "In our tests r²SCAN made most magnetic metals' net moments too large, a few by over half. A weak moment can be several times too large, and even a large one may not be real."], "caution": "Some of these results are doubtful; see the notes after them.", "values": {"magnetic_order": "ferrimagnetic", "kind_of_order_is_decided_in_this_method": true, "net_moment_μB_per_formula_unit": 0.68, "magnetisation_T": 0.1, "site_moments_μB": {"Yb1": -0.14, "Yb2": -0.2, "Co1": 0.25, "Co2": 1.45, "Co3": -0.42, "Co4": 0.74}, "spin_polarisation_at_fermi_level_percent": 38, "with_spin_orbit": {"sizes_of_spin_moments_μB": {"Yb": 0.16, "Co": {"from": 0.01, "to": 1.46}}, "net_spin_moment_μB_per_formula_unit": 0.74}, "without_it_on_the_same_k_points": {"sizes_of_spin_moments_μB": {"Yb": 0.16, "Co": {"from": 0.01, "to": 1.45}}, "net_spin_moment_μB_per_formula_unit": 0.71}, "list_of_orders": [{"order": "parallel spins on Co2 and Co4 with Co3 opposed", "energy_meV_per_magnetic_atom": 0}, {"order": "spins opposed in none of the Co4–Co4 pairs at 2.49 Å, none of the Co2–Co4 pairs at 2.74 Å, none of the Co2–Co2 pairs at 3.66 Å, all of the Co4–Co4 pairs at 5.99 Å and none of the Co2–Co2 pairs at 6.68 Å", "energy_meV_per_magnetic_atom": 4.3}, {"order": "spins opposed in none of the Co4–Co4 pairs at 2.49 Å, none of the Co2–Co4 pairs at 2.74 Å, none of the Co2–Co2 pairs at 3.66 Å, none of the Co4–Co4 pairs at 5.99 Å and all of the Co2–Co2 pairs at 6.68 Å", "energy_meV_per_magnetic_atom": 8.7}, {"order": "spins opposed in all of the Co4–Co4 pairs at 2.49 Å, half of the Co2–Co4 pairs at 2.74 Å, all of the Co2–Co2 pairs at 3.66 Å, half of the Co4–Co4 pairs at 5.99 Å and half of the Co2–Co2 pairs at 6.68 Å (0.2 to 1.5 μB on Co)", "energy_meV_per_magnetic_atom": 53}]}, "structure": {"origin_choice": 2, "cell": {"a": 3.657, "b": 10.415, "c": 12.027}, "sites": [["Yb", "2a", 0.25, 0.25, 0.0246], ["Yb", "4e", 0.25, 0.07, 0.2942], ["Co", "2a", 0.25, 0.25, 0.489], ["Co", "2b", 0.25, 0.75, 0.3435], ["Co", "2b", 0.25, 0.75, 0.7984], ["Co", "4e", 0.25, 0.1304, 0.7914], ["Co", "4e", 0.25, 0.5469, 0.0687], ["Co", "4e", 0.25, 0.5832, 0.5042], ["P", "2b", 0.25, 0.75, 0.1562], ["P", "2b", 0.25, 0.75, 0.6171], ["P", "4e", 0.25, 0.0947, 0.6076], ["P", "4e", 0.25, 0.5587, 0.8836]], "relaxed_in": "r²SCAN", "starting_structure": "a calculated one from the Materials Project"}, "ground_state": {"method": "r²SCAN", "program": "dft", "energy_above_hull_meV_per_atom": 0}, "notes_on_the_results": {"notes": ["By their coarse meshes of k-points, the list's energies can be several meV off.", "This is the lowest state found from 35 collinear starts. The list's distances and energies, per magnetic atom, are from rougher runs with fewer k-points, on the structure relaxed from parallel spins. With the two compared states relaxed and with the full k-points, the best other state whose large spins aren't parallel lies 4.1 meV per magnetic atom higher. The list leaves out further states, from +14.4 up. The atoms that count as magnetic here are 1/3 of the Co.", "Spin–orbit coupling takes the ground state's density of states at the Fermi level from 0.65 to 1.04 per eV per atom. So large a change may come from a sharp peak, and is then unreliable."]}}